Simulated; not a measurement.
{"step": "CoCl* → Co* + Cl*", "face": "Co(0001)", "about": "Part of a network of reactions for the thermal atomic layer deposition of Co on itself. The slab was cut from the crystal at rev-vdW-DF2's lattice (a = 2.478, c = 4.003 Å), and is 6.0 Å thick, with its lowest 50% of atoms held. It's a magnet in rev-vdW-DF2, with up to 1.7 μB on an atom, and the learned potentials that proposed its structures take no spin. In rev-vdW-DF2's tests of this slab with Cl, CO and an adatom, a finer k-mesh than the energies' moved an energy of adsorption by up to 0.02 eV (1.2%), a wider cell (where the site was the same) by 0.01 eV (0.7%), and more held layers by 0.02 eV (0.9%), where the percentages are of those energies' mean size. r²SCAN+rVV10 makes the clean slab a stronger magnet than rev-vdW-DF2 does (1.80 μB an atom against 1.67), and can stand apart on it: counted from CH₄ and H₂, it puts a C atom 0.67 eV higher, against at most 0.13 on the pure metals without spin.", "method": "Plane-wave PAW DFT in our DFT code. rev-vdW-DF2 made the structures and vibrations, from starts that learned potentials proposed, and r²SCAN+rVV10, optB88-vdW and RPBE are single points on those structures. optB88-vdW is close kin to rev-vdW-DF2, so their agreement shows little, and RPBE has no dispersion, so it binds large fragments too weakly. A star marks what is adsorbed. Each fragment is alone in its cell on a clean face, where a film that grows is crowded and rough. Energies are electronic, with no zero-point energy unless they say so. The slab is Co64, with its lowest 32 atoms held, in a cell of 0.85 nm² by 22.5 Å, with a dipole correction. Its k-mesh is 2×2 shifted for structures and 3×3 shifted for energies, which are extrapolated from a Gaussian smearing of 0.2 eV. Each energy had a search for lower electronic states. rev-vdW-DF2's also tested for a magnet, and the other methods have spin only where it found one. Wavenumbers are with the slab held still, so by the reduced mass the stretch of a bond to one of its atoms is too low, by up to about half where that atom is much the lighter. Reactants and products are each at their lowest found, and apart, from runs that aren't among those timed here. Atoms count as bonded within 1.22 times the sum of their covalent radii plus 0.1 Å, and hollows of different stacking aren't told apart.", "search": "The learned potential PET-MAD began 18 scans and 40 guesses with the bonds half made, and refined the lowest, which it also tried at 24 other places. Another learned potential climbed from 32 copies of the lowest tops. DFT tried 4 of the lowest paths, and a lower one may exist. Moves between sites and conformers are taken to be faster than the step. One calculator jumped between all these structures, which is the likely cause of any warning on its trajectory's energy.", "known_errors": ["Against 15 barriers of small molecules on Ru, Rh, Ir and NiAl, derived from measurements (three are those of functionals that match molecular beams, one of them RPBE), the mean absolute error was 0.41 eV (46% of the mean size) in rev-vdW-DF2, 0.50 (55%) in r²SCAN+rVV10, 0.35 (39%) in optB88-vdW and 0.16 (18%) in RPBE. On average rev-vdW-DF2 put the 7 from the gas 0.56 eV (77%) too low, the 5 splittings on the surface 0.29 eV (31%) too low and the 3 recombinations 0.28 eV (22%) too high. In rev-vdW-DF2, 29 differences between them of over 0.2 eV (0.87 on average) were 58% off, and 86% had the right sign. So rev-vdW-DF2 missed our pass mark (0.2 eV and 25%, with differences under 50% off and 85% right in sign). RPBE met it. Trends between faces are barely tested. No measured case had a halogen, a precursor or a large ligand, or was on Mo or a silicide.", "In all 26 whole reactions that were checked against tabulated enthalpies (of metal halides, carbonyls and RuO₄), all four methods put the way from the gaseous precursor to the film too far uphill, by a mean 1.6 to 1.9 eV a molecule (47% to 57% of the mean size). Their spread doesn't show this error, and how it's shared among the steps is unknown.", "A random 162 steps were searched again on PET-MAD alone, about three times as hard and from another seed. In rev-vdW-DF2 its top was over 0.1 eV lower (about 14% of a typical barrier) in 24, and that much higher in 11. Only 10 of the lower ones were converged saddles that lead to the products, and those were at most 0.5 eV lower.", "As a test of the program alone, VASP made r²SCAN+rVV10 single points on the same structures for 1099 steps of smaller fragments without spin. Its barriers differed from our DFT code's by a mean 0.004 eV (0.6% of their mean size), and by at most 0.03."], "outcome": "The top is a saddle that was converged on DFT's forces, with a negative curvature along its mode. DFT relaxations from its two sides gave the structures before and after it. Those could stop at 0.05 eV/Å, so either may be a shelf and no true minimum.", "top_above_the_reactants_eV": {"rev-vdW-DF2": 0.14, "r²SCAN+rVV10": 0.06, "optB88-vdW": 0.18, "RPBE": 0.5, "range": "0.44 eV, 200% of their mean size (0.12 eV without RPBE)"}, "reaction_energy_eV": {"rev-vdW-DF2": -0.14, "r²SCAN+rVV10": -0.17, "optB88-vdW": -0.09, "RPBE": 0.21, "range": "0.38 eV, 249% of their mean size (0.08 eV without RPBE)", "signs": "differ, but only by RPBE's"}, "rates": {"about": "By transition-state theory, at kT/h over the highest in free energy of the top and the two sides, with no tunnelling, diffusion or count of equivalent paths. Where two fragments meet, a constant is per site, and is to be multiplied by both coverages. The adsorbate's atoms vibrate harmonically on a rigid slab, with imaginary modes and those under 50 cm⁻¹ raised to that, which understates the entropy of what is loosely bound.", "°C": [200, 300, 400], "forward": {"rev-vdW-DF2_zero_point_change_to_the_top_eV": -0.01, "rev-vdW-DF2_prefactor_over_the_top_at_300_°C_per_s": "8.4e+11", "log10_rate_constant_per_s": {"rev-vdW-DF2": [10.5, 10.8, 11.0], "r²SCAN+rVV10": [11.4, 11.5, 11.6], "optB88-vdW": [10.1, 10.4, 10.6], "RPBE": [6.7, 7.6, 8.3], "range": [4.7, 3.9, 3.3], "range_without_RPBE": [1.3, 1.1, 1.0]}}, "backward": {"rev-vdW-DF2_zero_point_change_to_the_top_eV": -0.01, "rev-vdW-DF2_prefactor_over_the_top_at_300_°C_per_s": "3.5e+12", "log10_rate_constant_per_s": {"rev-vdW-DF2": [9.6, 10.1, 10.5], "r²SCAN+rVV10": [10.2, 10.6, 10.9], "optB88-vdW": [9.7, 10.2, 10.6], "RPBE": [9.6, 10.1, 10.5], "range": [0.6, 0.5, 0.4], "range_without_RPBE": [0.6, 0.5, 0.4]}}}, "in_rev-vdW-DF2": {"apart": {"CoCl*": "Co to 3 Co", "Co*": "Co to 3 Co", "Cl*": "Cl to 3 Co"}, "along_the_path": {"before": {"eV_against_the_top_on_the_structures_mesh": -0.03, "parting_Co1–Cl2_Å": 2.38, "bonded": "Co to 3 Co; Cl to 3 Co"}, "top": {"eV_against_the_top_on_the_structures_mesh": 0.0, "parting_Co1–Cl2_Å": 3.1, "bonded": "Co to 4 Co; Cl to 3 Co"}, "after": {"eV_against_the_top_on_the_structures_mesh": -0.08, "parting_Co1–Cl2_Å": 3.9, "bonded": "Co to 3 Co; Cl to 3 Co"}}, "at_the_top": {"bonds_to_the_slab_Å": {"Co1–Co(s)": [2.19, 2.2, 2.48, 2.8], "Cl2–Co(s)": [2.33, 2.37, 2.4]}, "bader_charge_e": -0.41, "bader_charges_e": {"Co1": 0.12, "Cl2": -0.53}, "work_function_eV": {"clean": 5.21, "with_it": 4.75}, "d_band_centre_of_the_bonded_atoms_when_clean_eV": -1.39, "moment_of_the_cell_μB": {"clean": 106.89, "with_it": 108.95}, "largest_move_of_a_slab_atom_Å": 0.15, "wavenumbers_cm-1": "30 101 115 142 210 236", "structure_Å": "Co1 0.00 0.00 1.70; Cl2 1.36 2.78 1.92; Co(s) 0.02 -2.28 0.08; Co(s) -1.32 -0.21 -0.03; Co(s) 1.35 -0.23 -0.03; Co(s) -0.01 1.93 0.14; Co(s) 2.55 1.95 0.06; Co(s) 1.25 4.14 0.04"}}, "doubts": ["Some of these results are doubtful; see the notes after them."], "notes_on_the_results": {"doubts": ["On a rigid slab the saddle has no imaginary mode, so its lowest one is left out of the rates."]}, "run_times": ["a search for a fragment's poses with the learned potential PET-MAD (66 atoms): 84 s on 16 vCPUs (AMD EPYC).", "a search for a step's saddles with the learned potential PET-MAD (66 atoms): 297 s on 16 vCPUs (AMD EPYC).", "rev-vdW-DF2 search for a saddle and its ends in our DFT code, with the learned potential PET-MAD choosing the steps, 2 runs (66 atoms): 909 to 1,797 s each on 16 vCPUs (AMD EPYC, Intel Xeon).", "rev-vdW-DF2 relaxation of a slab in our DFT code (64 atoms): 82 s on 16 vCPUs (Intel Xeon).", "rev-vdW-DF2 single point on a slab in our DFT code, with a search for lower electronic states, 3 runs (64 to 66 atoms): 138 to 309 s each on 16 vCPUs (Intel Xeon).", "r²SCAN+rVV10 single point on a slab in our DFT code, with a search for lower electronic states, 2 runs (64 to 66 atoms): 241 to 619 s each on 16 vCPUs (AMD EPYC, Intel Xeon).", "optB88-vdW single point on a slab in our DFT code, with a search for lower electronic states, 2 runs (64 to 66 atoms): 277 to 337 s each on 16 vCPUs (Intel Xeon).", "RPBE single point on a slab in our DFT code, with a search for lower electronic states, 2 runs (64 to 66 atoms): 124 to 143 s each on 16 vCPUs (AMD EPYC).", "searches for saddles and their ends with a learned potential, and not DFT (66 atoms): 9 s on one shared H100.", "rev-vdW-DF2 force constants of an adsorbate by finite differences in our DFT code (66 atoms): 189 s on 16 vCPUs (AMD EPYC)."]}